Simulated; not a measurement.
{"formula": "Ti2CBr2", "space_group": "R-3m", "property": "band gap", "method": {"name": "HSE06, without phonons or spin–orbit coupling", "program": "dft", "known_error": "In our tests HSE06 closed several narrow gaps, of up to 0.3 eV, and an optical one of 0.75 eV. A zero can also be false where the real crystal has a lower symmetry."}, "notes": ["The calculation keeps the crystal's symmetry, so it could miss a gap that needs orbitals or charges to order, or atoms to pair."], "values": {"band_gap_eV": 0.0}, "structure": {"cell": {"a": 3.306, "c": 27.276}, "sites": [["Ti", "6c", 0, 0, 0.3722], ["C", "3a", 0, 0, 0], ["Br", "6c", 0, 0, 0.2279]], "relaxed_in": "r²SCAN+rVV10", "starting_structure": "a calculated one from the Alexandria database"}, "ground_state": {"method": "r²SCAN+rVV10", "program": "dft", "energy_above_hull_meV_per_atom": 0, "band_gap_eV": 0.0, "magnetic_order": "none"}, "run_times": {"this_property": ["HSE06 single point with band energies (5 atoms, 169 k-points, bands at 5 k-points): 14 s on 16 vCPUs (Intel Xeon).", "HSE06 single point (5 atoms, 169 k-points): 7 s on 16 vCPUs (Intel Xeon).", "Together these used 5.6 vCPU-minutes."]}}